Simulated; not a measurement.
{"formula": "ScHfRu2", "space_group": "Fm-3m", "property": "Mössbauer parameters", "of": {"nucleus": "99Ru"}, "method": {"name": "r²SCAN", "program": "dft", "known_error": "In our tests its isomer shifts missed 11 measured ones by 0.06 mm/s on average, of a range of 1.9."}, "notes": ["The parameters are for atoms at rest. Velocities are for the γ ray of 89.4 keV.", "The isomer shift is against Ru metal, from the density at the nucleus by a straight line that is fitted to the measured shifts of 11 sites. Four of those are complex ions, which we calculated in salts of our own choice.", "The values leave out spin–orbit coupling."], "structure": {"cell": {"a": 6.415}, "sites": [["Sc", "4a", 0, 0, 0], ["Hf", "4b", 0.5, 0.5, 0.5], ["Ru", "8c", 0.25, 0.25, 0.25]], "relaxed_in": "r²SCAN", "starting_structure": "a calculated one from the Materials Project"}, "values": {"sites": {"Ru": {"isomer_shift_mm_per_s": -0.1, "quadrupole_coupling_mm_per_s": 0}}}, "ground_state": {"method": "r²SCAN", "program": "dft", "energy_above_hull_meV_per_atom": 0, "magnetic_order": "none"}, "notes_on_the_results": {"notes": ["By Löwdin's projections, Ru's d orbitals hold 7.52 electrons. These counts move charge from anions to cations, so they compare only between sites with like neighbours, and to about 0.03 electron."]}, "run_times": {"this_property": ["r²SCAN single point with electric field gradients, 2 runs (4 atoms): 15 s (18×18×18 k-mesh) and 30 s (25×25×25 k-mesh) on 4 vCPUs (AMD EPYC).", "r²SCAN single point (4 atoms, 15×15×15 k-mesh): 11 s on 4 vCPUs (AMD EPYC).", "Together these used 3.7 vCPU-minutes."]}}